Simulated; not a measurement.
{"formula": "Tl2Sn3Cl8", "space_group": "C2/m", "property": "Bader charges", "method": {"name": "r²SCAN+rVV10, with Bader's analysis of the density", "program": "our DFT code", "known_error": "In our tests on over 100 crystals, our DFT code's and VASP's mean charges of an element differed by 0.01 e in the median, and by about 0.3 e at most, in perchlorates, where our DFT code's match a calculation with all the electrons."}, "notes": ["Sites are numbered by element in the order of the structure's list, and are given only where an element's atoms differ by 0.05 e or more.", "A Bader charge is not an oxidation state: in a salt it's usually smaller, and in an alloy it also counts how the atoms share the space.", "Our own script averages the atoms' charges, and gives any maximum of the density on a bond between two like atoms of a non-metal or metalloid to those atoms.", "The values leave out spin–orbit coupling.", "The remaining notes are on the crystal's structure and ground state.", "Without spin–orbit coupling, the gap in r²SCAN+rVV10 of a halide of Tl or Pb is typically about 10% too narrow.", "With spin–orbit coupling a gap in r²SCAN+rVV10 is usually too narrow, so it needn't be nearer the real one than the gap without."], "caution": "The crystal's structure or ground state is in some doubt; see the notes after the results.", "values": {"mean_charges_e": {"Tl": 0.77, "Sn": 1.31, "Cl": -0.69}, "charges_of_unlike_sites_e": {"Cl1": -0.72, "Cl2": -0.64, "Cl3": -0.69}, "mean_basin_volumes_Å3": {"Tl": 33.7, "Sn": 22.1, "Cl": 32.9}}, "structure": {"cell": {"a": 15.226, "b": 7.513, "c": 7.584, "beta": 109.76}, "sites": [["Tl", "4i", 0.2658, 0, 0.8064], ["Sn", "2a", 0, 0, 0], ["Sn", "4h", 0, 0.2345, 0.5], ["Cl", "4i", 0.1354, 0, 0.3618], ["Cl", "4i", 0.3966, 0, 0.5507], ["Cl", "8j", 0.1087, 0.2523, 0.8795]], "relaxed_in": "r²SCAN+rVV10", "starting_structure": "a calculated one from the Alexandria database"}, "ground_state": {"method": "r²SCAN+rVV10", "program": "our DFT code", "energy_above_hull_meV_per_atom": 84, "magnetic_order": "none"}, "notes_on_the_results": {"notes": ["The basins leave out 3% of the cell, where the density is under 0.001 electrons per bohr³.", "The remaining notes are on the crystal's structure and ground state.", "The crystal's relaxation moved far from the starting structure."]}, "run_times": {"this_property": ["Our DFT code, r²SCAN+rVV10 single point with Bader charges (13 atoms, 96 k-points): 16 s on 16 vCPUs (Intel Xeon)."]}}